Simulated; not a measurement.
{"formula": "CdAl2S4", "space_group": "I-4", "property": "Seebeck coefficient against doping and temperature", "of": {"carriers": "electrons"}, "method": {"name": "Boltzmann equation at a constant relaxation time, on HSE06's bands with spin–orbit coupling, as our own script fitted them to its levels and r²SCAN's", "program": "The DFT code and BoltzTraP2 26.3.1", "known_error": "In our only tests with gaps over 1 eV in r²SCAN, on three oxides and TiCoSb, whose gaps reach 2.2 eV, it fell short of all 14 measured coefficients, typically by a third."}, "notes": ["BoltzTraP2 interpolated the bands from 302 k-points that symmetry leaves distinct, and misses further points near the edges by about 1 meV.", "Each mass is that of one parabolic band with as many electrons and the same conductivity or Seebeck coefficient.", "The values without an axis are for grains of all orientations side by side.", "While one sign of carrier conducts, the coefficient depends on how the relaxation time changes with energy, and not on its length. The second set of values has scattering in proportion to the density of states, which in doped crystals missed measurements by more, nearly always falling short, and sometimes had the wrong sign.", "Doping only moves the Fermi level in the static crystal's bands, which is crude at 10²¹ per cm³. Phonon drag and polarons are left out, and whether the crystal can be so doped or so heated isn't calculated.", "The remaining notes are on the crystal's structure and ground state.", "The gap in r²SCAN is typically 20 to 30% too narrow, by our tests."], "caution": "Some of these results are doubtful; see the notes after them.", "values": {"net_doping_per_cm3": [1e+18, 1e+19, 1e+20, 1e+21], "seebeck_coefficient_microvolt_per_K": {"300 K": [-331, -150, -41, null], "600 K": [-422, -230, -80, null], "900 K": [-477, -282, -117, null]}, "seebeck_coefficient_with_scattering_by_density_of_states_microvolt_per_K": {"300 K": [-281, -110, -20, null], "600 K": [-369, -181, -42, null], "900 K": [-420, -227, -65, null]}, "seebeck_coefficient_by_axis_microvolt_per_K": {"a": {"300 K": [-331, -150, -41, null], "600 K": [-421, -230, -80, null], "900 K": [-476, -282, -116, null]}, "c": {"300 K": [-331, -150, -42, null], "600 K": [-422, -231, -82, null], "900 K": [-478, -284, -119, null]}}, "conductivity_over_relaxation_time_1e18_per_ohm_m_s": {"300 K": [0.098, 0.96, 8.4, null], "600 K": [0.093, 0.92, 8.2, null], "900 K": [0.088, 0.87, 7.9, null]}, "conductivity_over_relaxation_time_by_axis_1e18_per_ohm_m_s": {"a": {"300 K": [0.11, 1.1, 9.3, null], "600 K": [0.1, 1.0, 9.0, null], "900 K": [0.098, 0.97, 8.7, null]}, "c": {"300 K": [0.076, 0.75, 6.6, null], "600 K": [0.073, 0.72, 6.4, null], "900 K": [0.069, 0.68, 6.2, null]}}, "fermi_level_above_the_conduction_band_bottom_eV": {"300 K": [-0.03, 0.05, 0.25, null], "600 K": [-0.12, 0.01, 0.24, null], "900 K": [-0.24, -0.05, 0.22, null]}, "conductivity_mass_in_electron_masses": {"300 K": [0.29, 0.29, 0.34, null], "600 K": [0.3, 0.31, 0.34, null], "900 K": [0.32, 0.32, 0.36, null]}, "seebeck_mass_in_electron_masses": {"300 K": [0.28, 0.28, 0.3, null], "600 K": [0.29, 0.29, 0.3, null], "900 K": [0.29, 0.29, 0.31, null]}, "highest_power_factor_over_relaxation_time_1e10_W_per_m_K2_s": {"300 K": 2.2, "600 K": 5.9, "900 K": 12}, "doping_at_that_power_factor_per_cm3": {"300 K": 1e+19, "600 K": 4e+19, "900 K": 4e+20}, "seebeck_coefficient_at_that_power_factor_microvolt_per_K": {"300 K": -130, "600 K": -135, "900 K": -73}, "with_a_coefficient_of_at_least_100_microvolt_per_K": {"highest_power_factor_over_relaxation_time_1e10_W_per_m_K2_s": {"900 K": 11}, "doping_at_that_power_factor_per_cm3": {"900 K": 8e+19}, "seebeck_coefficient_at_that_power_factor_microvolt_per_K": {"900 K": -130}}, "gap_of_these_bands_eV": 3.94}, "structure": {"cell": {"a": 5.597, "c": 10.163}, "sites": [["Cd", "2a", 0, 0, 0], ["Al", "2b", 0, 0, 0.5], ["Al", "2c", 0, 0.5, 0.25], ["S", "8g", 0.2361, 0.2202, 0.6339]], "relaxed_in": "r²SCAN", "starting_structure": "a measured one from the Crystallography Open Database"}, "ground_state": {"method": "r²SCAN", "program": "dft", "energy_above_hull_meV_per_atom": 0, "magnetic_order": "none"}, "notes_on_the_results": {"notes": ["The bands are r²SCAN's, corrected by a fit to HSE06's own levels at 56 k-points. Near the edges the fit misses a point that is left out of it by about 2 meV, on average.", "The bands have a gap of 3.94 eV, against a gap of 3.36 eV in r²SCAN with spin–orbit coupling.", "Within 0.3 eV of their bottom, the conduction bands have minima at Γ (one valley).", "A null Seebeck coefficient at one doping is where the Fermi level would lie over 0.5 eV beyond the gap, which wasn't calculated.", "The highest power factor is sought among the dopings of 10¹⁷ to 10²¹ per cm³ that give the coefficient the carriers' own sign, and leave the Fermi level within 0.5 eV of the gap. At 900 K it is still rising at one of those limits. At 900 K its coefficient is under 100 μV/K in size, so the carriers' own conduction of heat would leave a poor thermoelectric."]}, "run_times": {"this_property": ["r²SCAN+SOC single point with band energies, 4 runs (7 atoms, 4×4×4 k-mesh): from 8 s (bands at 39 k-points) to 24 s (bands at 214 k-points) on 16 vCPUs (AMD EPYC), summing to 51 s.", "r²SCAN+SOC single point with band energies, 2 runs (7 atoms, 4×4×4 k-mesh): 9 s (bands at 4 k-points) and 13 s (bands at 8 k-points) on 4 vCPUs.", "Gaussian-process model of a hybrid's correction to the bands, 3 runs: 2 s each on 4 vCPUs (AMD EPYC), summing to 6 s.", "HSE06+SOC single point with band energies, 2 runs (7 atoms, 32 k-points, light settings): 44 s (bands at 20 k-points) and 67 s (bands at 28 k-points) on 16 vCPUs (AMD EPYC).", "BoltzTraP2, band interpolation and Boltzmann transport (7 atoms, 16 bands, 302 irreducible k-points): 7 s on 4 vCPUs (AMD EPYC).", "BoltzTraP2, band interpolation and search for valleys (7 atoms, 16 bands, 302 irreducible k-points): 3 s on 4 vCPUs (AMD EPYC).", "Together these used 46 vCPU-minutes."]}}